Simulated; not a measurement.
{"formula": "BiInSn2Te5", "space_group": "Cmc2_1", "property": "relaxed structure and formation energy", "method": {"name": "r²SCAN+rVV10", "program": "dft", "known_error": "On layered crystals in our tests, it missed measured formation enthalpies by 0.08 eV per atom and volumes by 1.9% on average. Its competing phases and elements may have used any of our builds. Put on one zero, their energies agreed within 0.13 meV per atom in nine of ten, but about one magnetic run in fifty ended in another state."}, "notes": ["The values with spin–orbit coupling rest on a further run, with no atom moved. All the others leave it out. In our tests on four compounds of Pb, formation energies lay 0.12 eV per atom below measured enthalpies on average without the coupling, and 0.03 below with it.", "The hull is built from a list of measured and predicted phases of these elements, in the same method. Most of those were relaxed by a learned potential and then loosely by DFT, which in a few left the potential's cell as it was.", "Without spin–orbit coupling, which lowers free atoms of Tl, Pb, Bi and Po, the cohesive energy is too high.", "A label such as Sn1 counts that element's sites, in the structure's order.", "Our list of phases has no other structure of this formula, so none was compared.", "Its band edges weren't searched for again with spin–orbit coupling, so its gap with that may be too wide. Its two gaps alone don't show whether spin–orbit coupling has inverted the bands.", "Without spin–orbit coupling, the gap in r²SCAN+rVV10 of a compound of Pb, Bi or Po can be far wider than the real one, as it is in PbTe and Bi₂Te₃.", "With spin–orbit coupling a gap in r²SCAN+rVV10 is usually too narrow, unless the bands are inverted, so it needn't be nearer the real one than the gap without."], "structure": {"cell": {"a": 4.348, "b": 19.713, "c": 14.19}, "sites": [["Bi", "4a", 0, 0.1991, 0], ["In", "4a", 0, 0.448, 0.3998], ["Sn", "4a", 0, 0.1222, 0.2945], ["Sn", "4a", 0, 0.1415, 0.6443], ["Te", "4a", 0, 0.034, 0.0211], ["Te", "4a", 0, 0.2936, 0.6613], ["Te", "4a", 0, 0.31, 0.3441], ["Te", "4a", 0, 0.3538, 0.9977], ["Te", "4a", 0, 0.4764, 0.7372]], "relaxed_in": "r²SCAN+rVV10", "before_relaxation": {"source": "a calculated one from the Alexandria database", "space_group": "Cmc2_1", "cell": {"a": 4.399, "b": 20.257, "c": 14.218}, "sites": [["Bi", "4a", 0, 0.1966, 0], ["In", "4a", 0, 0.4496, 0.4031], ["Sn", "4a", 0, 0.1266, 0.3025], ["Sn", "4a", 0, 0.1463, 0.646], ["Te", "4a", 0, 0.0365, 0.0272], ["Te", "4a", 0, 0.2944, 0.6609], ["Te", "4a", 0, 0.3144, 0.3415], ["Te", "4a", 0, 0.3494, 0.9966], ["Te", "4a", 0, 0.4701, 0.7441]]}}, "values": {"formation_energy_eV_per_atom": -0.285, "energy_above_hull_meV_per_atom": 35, "cohesive_energy_eV_per_atom": 3.02, "band_gap_eV": 0.95, "gap_is_direct": false, "least_direct_gap_eV": 1.21, "density_g_per_cm3": 6.55, "volume_Å3_per_atom": 33.78, "magnetic_order": "none", "formation_energy_with_spin_orbit_eV_per_atom": -0.252, "band_gap_with_spin_orbit_eV": 0.64, "least_direct_gap_with_spin_orbit_eV": 0.64, "dimensions_of_bonding": 2, "is_polar": true, "nearest_neighbours_Å": {"In–Te": 2.75, "Sn–Te": 3.01, "Bi–Te": 3.05}, "neighbours": {"Bi": "6 Te at 3.05 to 3.27 Å [BiTe₆ octahedron]", "In": "4 Te (1 at 2.75, 2 at 2.80 and 1 at 2.83 Å) [InTe₄ tetrahedron, angles 102 to 117°]", "Sn1": "6 Te (2 at 3.03, 2 at 3.32 and 2 at 3.64 Å) [1 more Te at 3.77 Å]", "Sn2": "3 Te at 3.01 Å [SnTe₃ trigonal pyramid]", "Te1": "2 In at 2.80 Å (102° apart) and 1 Bi at 3.27 Å", "Te2": "3 Sn (1 at 3.01 and 2 at 3.32 Å) and 2 Bi at 3.16 Å", "Te3": "1 In at 2.83 Å and 2 Bi at 3.11 Å", "Te4": "4 Sn (2 at 3.01 and 2 at 3.64 Å) and 1 Bi at 3.05 Å", "Te5": "1 In at 2.75 Å and 2 Sn at 3.03 Å"}, "shortest_distances_of_other_pairs_Å": {"Bi–In": 3.89}, "lowest_mixture_of_other_formulas": [{"formula": "Bi2SnTe4", "space_group": "R-3m", "share_of_atoms": 0.389, "formation_energy_eV_per_atom": -0.279, "structure_is_from": "the Materials Project"}, {"formula": "SnTe", "space_group": "Fm-3m", "share_of_atoms": 0.333, "formation_energy_eV_per_atom": -0.283, "structure_is_from": "the Materials Project"}, {"formula": "In2Te3", "space_group": "Cc", "share_of_atoms": 0.278, "formation_energy_eV_per_atom": -0.42, "structure_is_from": "our own calculations"}], "energy_above_that_mixture_meV_per_atom": 35}, "notes_on_the_results": {"notes": ["DFT reaches this structure both by itself and after a learned potential has taken the relaxation's first steps. No distortion of lower symmetry was looked for, except any that an order of spins or orbitals brings, so the crystal may be unstable against one.", "Through its 6 Te, Bi shares edges with 2 Bi, 2 In and 3 Sn, and corners with 4 Sn. Through its 4 Te, In shares edges with 2 Bi, and corners with 2 In (In–Te–In 102°) and 2 Sn. Through its 6 Te, Sn1 shares faces with 2 Sn, edges with 1 Bi and 1 Sn, and corners with 4 Bi, 2 In and 4 Sn (Sn–Te–Sn 123 to 167°). Through its 3 Te, Sn2 shares edges with 2 Bi and 1 Sn, and corners with 6 Sn (Sn–Te–Sn 92 to 167°).", "The strongest bonds, judged by their lengths, form layers, and the shortest contact between those is Sn–Te at 3.64 Å.", "The formation energy is relative to rhombohedral Bi, fcc In, grey Sn and trigonal Te.", "No moments survive from a start with parallel spins.", "The band gap is indirect, from the zone-boundary point k = (0, 1, 0) to a point near k = (0.47, 1, 0). The least direct gap lies at a point near k = (0, 0.15, 0.32). Here k is in the reciprocal axes of the conventional cell."]}, "run_times": {"relaxation_and_ground_state": ["The learned potential PET-MAD, first guess at the structure, which DFT may not use (18 atoms): 17 s on 4 vCPUs (AMD EPYC).", "r²SCAN+rVV10 single point, 3 runs (18 atoms, 20 k-points): from 18 s to 45 s (spin-polarised) on 4 vCPUs (AMD EPYC), summing to 1.8 min.", "r²SCAN+rVV10 relaxation, 3 runs (18 atoms): from 22 s (20 k-points, 7 steps) to 65 s (40 k-points, 10 steps) on 16 vCPUs (AMD EPYC), summing to 1.8 min.", "r²SCAN+rVV10 single point with band energies, 4 runs (18 atoms, 80 k-points): from 17 s (bands at 5 k-points) to 46 s (bands at 66 k-points) on 16 vCPUs (AMD EPYC), summing to 2.0 min.", "r²SCAN+rVV10+SOC single point with band energies (18 atoms, 20 k-points, bands at 14 k-points): 48 s on 16 vCPUs (AMD EPYC).", "Together these used 83 vCPU-minutes."]}}